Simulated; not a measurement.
{"series": "Ions by the loss of H from MH4, in the gas", "what_changes": "the central atom, M", "about": "These values are gathered from the members' own records, and the series may have further members that aren't given here. A pair of members is compared in the methods that have both. The methods disagree on it if two put it in opposite orders, each by more than any stated margin, and it's otherwise too close to tell if one is within that margin. Signs are counted likewise. A percentage is null where the mean size is within the margin. Agreement between methods doesn't show that they're right.", "quantities": [{"quantity": "the threshold at 0 K of dissociative attachment, with the electron on what is lost, in eV", "methods_and_checks": ["A threshold is the least energy that an electron has to bring for the parts at rest, with no barrier or resonance calculated, and a negative one means that the step gives out energy. Single points in PySCF, in a triple-zeta basis with diffuse functions (quadruple zeta for CCSD(T)), on ωB97X-D3(BJ) structures, with a shared spin–orbit shift and, unless the value is vertical, zero-point energy. A member may never have been made. Each ion has the lowest form that any start reached. Other isomers weren't searched for, and may lie lower. Thresholds of attachment aren't checked against measurements."], "members": [{"member": "e⁻ + TiH4 → TiH3 + H⁻", "ωB97M-V": 1.49, "PBE0-D3(BJ)": 1.61, "r²SCAN-D4": 1.76, "B2GP-PLYP-D3(BJ)": 1.76, "CCSD(T)": 1.66}, {"member": "e⁻ + ZrH4 → ZrH3 + H⁻", "ωB97M-V": 2.31, "PBE0-D3(BJ)": 2.35, "r²SCAN-D4": 2.3, "B2GP-PLYP-D3(BJ)": 2.49, "CCSD(T)": 2.36}, {"member": "e⁻ + HfH4 → HfH3 + H⁻", "ωB97M-V": 2.63, "PBE0-D3(BJ)": 2.65, "r²SCAN-D4": 2.59, "B2GP-PLYP-D3(BJ)": 2.8, "CCSD(T)": 2.66}, {"member": "e⁻ + VH4 → VH3 + H⁻", "ωB97M-V": 0.86, "PBE0-D3(BJ)": 0.98, "r²SCAN-D4": 1.12, "B2GP-PLYP-D3(BJ)": 1.11, "CCSD(T)": 1.07}, {"member": "e⁻ + NbH4 → NbH3 + H⁻", "note": "NbH3 keeps 1 imaginary mode, of up to 93i cm⁻¹, which pushing the atoms that way didn't remove.", "ωB97M-V": 1.97, "PBE0-D3(BJ)": 2.04, "r²SCAN-D4": 2.02, "B2GP-PLYP-D3(BJ)": 2.19, "CCSD(T)": 2.07}, {"member": "e⁻ + TaH4 → TaH3 + H⁻", "ωB97M-V": 2.29, "PBE0-D3(BJ)": 2.32, "r²SCAN-D4": 2.26, "B2GP-PLYP-D3(BJ)": 2.46, "CCSD(T)": 2.28}, {"member": "e⁻ + MoH4 → MoH3 + H⁻", "ωB97M-V": 1.69, "PBE0-D3(BJ)": 1.77, "r²SCAN-D4": 1.81, "B2GP-PLYP-D3(BJ)": 1.89, "CCSD(T)": 1.73}, {"member": "e⁻ + WH4 → WH3 + H⁻", "ωB97M-V": 2.19, "PBE0-D3(BJ)": 2.24, "r²SCAN-D4": 2.27, "B2GP-PLYP-D3(BJ)": 2.38, "CCSD(T)": 2.18}, {"member": "e⁻ + ReH4 → ReH3 + H⁻", "note": "The triplet of ReH3 lies too close to its quintet to be sure of its spin.", "ωB97M-V": 2.08, "PBE0-D3(BJ)": 2.1, "r²SCAN-D4": 2.18, "B2GP-PLYP-D3(BJ)": 2.29, "CCSD(T)": 2.0}, {"member": "e⁻ + RuH4 → RuH3 + H⁻", "ωB97M-V": 2.09, "PBE0-D3(BJ)": 2.2, "r²SCAN-D4": 2.2, "B2GP-PLYP-D3(BJ)": 2.43, "CCSD(T)": 2.26}, {"member": "e⁻ + OsH4 → OsH3 + H⁻", "ωB97M-V": 2.17, "PBE0-D3(BJ)": 2.3, "r²SCAN-D4": 2.33, "B2GP-PLYP-D3(BJ)": 2.4, "CCSD(T)": 2.26}, {"member": "e⁻ + CH4 → CH3 + H⁻", "ωB97M-V": 3.69, "PBE0-D3(BJ)": 3.74, "r²SCAN-D4": 3.57, "B2GP-PLYP-D3(BJ)": 3.85, "CCSD(T)": 3.71}, {"member": "e⁻ + SiH4 → SiH3 + H⁻", "ωB97M-V": 3.16, "PBE0-D3(BJ)": 3.12, "r²SCAN-D4": 3.03, "B2GP-PLYP-D3(BJ)": 3.31, "CCSD(T)": 3.17}, {"member": "e⁻ + GeH4 → GeH3 + H⁻", "ωB97M-V": 2.79, "PBE0-D3(BJ)": 2.88, "r²SCAN-D4": 2.8, "B2GP-PLYP-D3(BJ)": 3.01, "CCSD(T)": 2.88}, {"member": "e⁻ + PbH4 → PbH3 + H⁻", "ωB97M-V": 2.1, "PBE0-D3(BJ)": 2.16, "r²SCAN-D4": 2.05, "B2GP-PLYP-D3(BJ)": 2.24, "CCSD(T)": 2.12}], "agreement": {"margin": 0.05, "all methods": {"on_each_member's_sign": {"agree": 15, "disagree": 0}, "on_each_pair's_order": {"agree": 90, "disagree": 4, "too_close_to_tell": 11}}, "PBE0-D3(BJ) against ωB97M-V": {"on_each_member's_sign": {"agree": 15, "disagree": 0}, "on_each_pair's_order": {"agree": 97, "disagree": 0, "too_close_to_tell": 8}, "mean_difference": 0.0633, "mean_absolute_difference_as_percent_of_the_mean_size": 3.1, "mean_absolute_difference_in_changes_between_members_as_percent_of_their_mean_size": 7.3}, "r²SCAN-D4 against ωB97M-V": {"on_each_member's_sign": {"agree": 15, "disagree": 0}, "on_each_pair's_order": {"agree": 94, "disagree": 1, "too_close_to_tell": 10}, "mean_difference": 0.052, "mean_absolute_difference_as_percent_of_the_mean_size": 4.6, "mean_absolute_difference_in_changes_between_members_as_percent_of_their_mean_size": 19.1}, "B2GP-PLYP-D3(BJ) against ωB97M-V": {"on_each_member's_sign": {"agree": 15, "disagree": 0}, "on_each_pair's_order": {"agree": 96, "disagree": 0, "too_close_to_tell": 9}, "mean_difference": 0.207, "mean_absolute_difference_as_percent_of_the_mean_size": 9.3, "mean_absolute_difference_in_changes_between_members_as_percent_of_their_mean_size": 7.8}, "CCSD(T) against ωB97M-V": {"on_each_member's_sign": {"agree": 15, "disagree": 0}, "on_each_pair's_order": {"agree": 94, "disagree": 2, "too_close_to_tell": 9}, "mean_difference": 0.06, "mean_absolute_difference_as_percent_of_the_mean_size": 3.3, "mean_absolute_difference_in_changes_between_members_as_percent_of_their_mean_size": 12.1}}}, {"quantity": "the threshold at 0 K of dissociative ionisation, in eV", "methods_and_checks": ["A threshold is the least energy that an electron has to bring for the parts at rest, with no barrier or resonance calculated, and a negative one means that the step gives out energy. Single points in PySCF, in a triple-zeta basis with diffuse functions (quadruple zeta for CCSD(T)), on ωB97X-D3(BJ) structures, with a shared spin–orbit shift and, unless the value is vertical, zero-point energy. A member may never have been made. Each ion has the lowest form that any start reached. Other isomers weren't searched for, and may lie lower. The check that follows covers only the members that are marked as within it. On 16 measured thresholds of dissociative ionisation (of halomethanes, three hydrides and three carbonyls), ωB97M-V is off by a mean of 0.25 eV (2.1%), which passes the limit of 3% that was set beforehand, as do its trends."], "members": [{"member": "e⁻ + TiH4 → TiH3⁺ (rearranged) + H + 2 e⁻", "note": "TiH3⁺ has 1 new H–H contact at a bonding distance (0.77 Å). So this value isn't comparable with an intact ion's.", "ωB97M-V": 9.32, "PBE0-D3(BJ)": 9.24, "r²SCAN-D4": 9.64, "B2GP-PLYP-D3(BJ)": 9.27, "CCSD(T)": 9.62}, {"member": "e⁻ + ZrH4 → ZrH3⁺ + H + 2 e⁻", "ωB97M-V": 10.48, "PBE0-D3(BJ)": 10.39, "r²SCAN-D4": 10.49, "B2GP-PLYP-D3(BJ)": 10.43, "CCSD(T)": 10.5}, {"member": "e⁻ + HfH4 → HfH3⁺ + H + 2 e⁻", "ωB97M-V": 10.7, "PBE0-D3(BJ)": 10.58, "r²SCAN-D4": 10.71, "B2GP-PLYP-D3(BJ)": 10.62, "CCSD(T)": 10.69}, {"member": "e⁻ + VH4 → VH3⁺ (rearranged) + H + 2 e⁻", "note": "VH3⁺ has 1 new H–H contact at a bonding distance (0.77 Å). So this value isn't comparable with an intact ion's.", "ωB97M-V": 8.49, "PBE0-D3(BJ)": 8.41, "r²SCAN-D4": 8.87, "B2GP-PLYP-D3(BJ)": 8.33, "CCSD(T)": 8.71}, {"member": "e⁻ + NbH4 → NbH3⁺ + H + 2 e⁻", "ωB97M-V": 10.74, "PBE0-D3(BJ)": 10.69, "r²SCAN-D4": 10.81, "B2GP-PLYP-D3(BJ)": 10.7, "CCSD(T)": 10.78}, {"member": "e⁻ + TaH4 → TaH3⁺ + H + 2 e⁻", "ωB97M-V": 10.79, "PBE0-D3(BJ)": 10.71, "r²SCAN-D4": 10.76, "B2GP-PLYP-D3(BJ)": 10.68, "CCSD(T)": 10.76}, {"member": "e⁻ + MoH4 → MoH3⁺ (rearranged) + H + 2 e⁻", "note": "MoH3⁺ has 1 new H–H contact at a bonding distance (0.78 Å). So this value isn't comparable with an intact ion's.", "ωB97M-V": 9.95, "PBE0-D3(BJ)": 9.89, "r²SCAN-D4": 10.22, "B2GP-PLYP-D3(BJ)": 9.85, "CCSD(T)": 9.93}, {"member": "e⁻ + WH4 → WH3⁺ (rearranged) + H + 2 e⁻", "note": "WH3⁺ has 1 new H–H contact at a bonding distance (0.81 Å). So this value isn't comparable with an intact ion's. The triplet of WH3⁺ lies too close to its quintet to be sure of its spin.", "ωB97M-V": 11.57, "PBE0-D3(BJ)": 11.4, "r²SCAN-D4": 11.63, "B2GP-PLYP-D3(BJ)": 11.44, "CCSD(T)": 11.4}, {"member": "e⁻ + ReH4 → ReH3⁺ + H + 2 e⁻", "ωB97M-V": 10.55, "PBE0-D3(BJ)": 10.41, "r²SCAN-D4": 10.53, "B2GP-PLYP-D3(BJ)": 10.44, "CCSD(T)": 10.45}, {"member": "e⁻ + RuH4 → RuH3⁺ (rearranged) + H + 2 e⁻", "note": "RuH3⁺ has 1 new H–H contact at a bonding distance (0.88 Å). So this value isn't comparable with an intact ion's.", "ωB97M-V": 10.52, "PBE0-D3(BJ)": 10.52, "r²SCAN-D4": 10.86, "B2GP-PLYP-D3(BJ)": 10.67, "CCSD(T)": 10.78}, {"member": "e⁻ + OsH4 → OsH3⁺ + H + 2 e⁻", "ωB97M-V": 11.37, "PBE0-D3(BJ)": 11.3, "r²SCAN-D4": 11.55, "B2GP-PLYP-D3(BJ)": 11.34, "CCSD(T)": 11.39}, {"member": "e⁻ + CH4 → CH3⁺ + H + 2 e⁻", "note": "It's within the check.", "ωB97M-V": 14.19, "PBE0-D3(BJ)": 14.32, "r²SCAN-D4": 14.4, "B2GP-PLYP-D3(BJ)": 14.14, "CCSD(T)": 14.24}, {"member": "e⁻ + SiH4 → SiH3⁺ + H + 2 e⁻", "ωB97M-V": 11.89, "PBE0-D3(BJ)": 11.93, "r²SCAN-D4": 12.05, "B2GP-PLYP-D3(BJ)": 11.83, "CCSD(T)": 11.99}, {"member": "e⁻ + GeH4 → GeH3⁺ + H + 2 e⁻", "ωB97M-V": 11.45, "PBE0-D3(BJ)": 11.47, "r²SCAN-D4": 11.63, "B2GP-PLYP-D3(BJ)": 11.42, "CCSD(T)": 11.58}, {"member": "e⁻ + PbH4 → PbH3⁺ + H + 2 e⁻", "ωB97M-V": 10.27, "PBE0-D3(BJ)": 10.22, "r²SCAN-D4": 10.3, "B2GP-PLYP-D3(BJ)": 10.17, "CCSD(T)": 10.3}], "agreement": {"margin": 0.05, "all methods": {"on_each_member's_sign": {"agree": 15, "disagree": 0}, "on_each_pair's_order": {"agree": 94, "disagree": 3, "too_close_to_tell": 8}}, "PBE0-D3(BJ) against ωB97M-V": {"on_each_member's_sign": {"agree": 15, "disagree": 0}, "on_each_pair's_order": {"agree": 99, "disagree": 1, "too_close_to_tell": 5}, "mean_difference": -0.0533, "mean_absolute_difference_as_percent_of_the_mean_size": 0.7, "mean_absolute_difference_in_changes_between_members_as_percent_of_their_mean_size": 6.2}, "r²SCAN-D4 against ωB97M-V": {"on_each_member's_sign": {"agree": 15, "disagree": 0}, "on_each_pair's_order": {"agree": 95, "disagree": 2, "too_close_to_tell": 8}, "mean_difference": 0.145, "mean_absolute_difference_as_percent_of_the_mean_size": 1.4, "mean_absolute_difference_in_changes_between_members_as_percent_of_their_mean_size": 11.9}, "B2GP-PLYP-D3(BJ) against ωB97M-V": {"on_each_member's_sign": {"agree": 15, "disagree": 0}, "on_each_pair's_order": {"agree": 96, "disagree": 0, "too_close_to_tell": 9}, "mean_difference": -0.0633, "mean_absolute_difference_as_percent_of_the_mean_size": 0.8, "mean_absolute_difference_in_changes_between_members_as_percent_of_their_mean_size": 5.2}, "CCSD(T) against ωB97M-V": {"on_each_member's_sign": {"agree": 15, "disagree": 0}, "on_each_pair's_order": {"agree": 95, "disagree": 2, "too_close_to_tell": 8}, "mean_difference": 0.056, "mean_absolute_difference_as_percent_of_the_mean_size": 0.9, "mean_absolute_difference_in_changes_between_members_as_percent_of_their_mean_size": 10.8}}}, {"quantity": "the threshold at 0 K of dissociative attachment, with the electron on what remains, in eV", "methods_and_checks": ["A threshold is the least energy that an electron has to bring for the parts at rest, with no barrier or resonance calculated, and a negative one means that the step gives out energy. Single points in PySCF, in a triple-zeta basis with diffuse functions (quadruple zeta for CCSD(T)), on ωB97X-D3(BJ) structures, with a shared spin–orbit shift and, unless the value is vertical, zero-point energy. A member may never have been made. Each ion has the lowest form that any start reached. Other isomers weren't searched for, and may lie lower. Thresholds of attachment aren't checked against measurements."], "members": [{"member": "e⁻ + TiH4 → TiH3⁻ + H", "ωB97M-V": 1.05, "PBE0-D3(BJ)": 1.01, "r²SCAN-D4": 1.29, "B2GP-PLYP-D3(BJ)": 1.18, "CCSD(T)": 1.27}, {"member": "e⁻ + ZrH4 → ZrH3⁻ + H", "note": "The singlet of ZrH3⁻ lies too close to its triplet to be sure of its spin.", "ωB97M-V": 2.35, "PBE0-D3(BJ)": 2.16, "r²SCAN-D4": 2.16, "B2GP-PLYP-D3(BJ)": 2.37, "CCSD(T)": 2.37}, {"member": "e⁻ + HfH4 → HfH3⁻ + H", "note": "The triplet of HfH3⁻ lies too close to its singlet to be sure of its spin. In the reference determinant of CCSD(T), HfH3⁻ is a mixture of spins (⟨S²⟩ is 0.38, against 0.00 for a pure singlet), which makes CCSD(T) less sure.", "ωB97M-V": 2.95, "PBE0-D3(BJ)": 2.72, "r²SCAN-D4": 2.66, "B2GP-PLYP-D3(BJ)": 2.82, "CCSD(T)": 2.75}, {"member": "e⁻ + VH4 → VH3⁻ + H", "ωB97M-V": 0.09, "PBE0-D3(BJ)": 0.06, "r²SCAN-D4": 0.38, "B2GP-PLYP-D3(BJ)": 0.19, "CCSD(T)": 0.31}, {"member": "e⁻ + NbH4 → NbH3⁻ + H", "ωB97M-V": 1.41, "PBE0-D3(BJ)": 1.24, "r²SCAN-D4": 1.25, "B2GP-PLYP-D3(BJ)": 1.43, "CCSD(T)": 1.4}, {"member": "e⁻ + TaH4 → TaH3⁻ + H", "ωB97M-V": 2.2, "PBE0-D3(BJ)": 1.98, "r²SCAN-D4": 1.97, "B2GP-PLYP-D3(BJ)": 2.21, "CCSD(T)": 2.14}, {"member": "e⁻ + MoH4 → MoH3⁻ + H", "ωB97M-V": 1.3, "PBE0-D3(BJ)": 1.24, "r²SCAN-D4": 1.42, "B2GP-PLYP-D3(BJ)": 1.33, "CCSD(T)": 1.24}, {"member": "e⁻ + WH4 → WH3⁻ + H", "ωB97M-V": 2.08, "PBE0-D3(BJ)": 1.93, "r²SCAN-D4": 2.1, "B2GP-PLYP-D3(BJ)": 2.1, "CCSD(T)": 1.96}, {"member": "e⁻ + ReH4 → ReH3⁻ + H", "ωB97M-V": 1.41, "PBE0-D3(BJ)": 1.5, "r²SCAN-D4": 1.72, "B2GP-PLYP-D3(BJ)": 1.45, "CCSD(T)": 1.37}, {"member": "e⁻ + RuH4 → RuH3⁻ + H", "note": "The triplet of RuH3⁻ lies too close to its singlet to be sure of its spin.", "ωB97M-V": 1.82, "PBE0-D3(BJ)": 1.85, "r²SCAN-D4": 1.88, "B2GP-PLYP-D3(BJ)": 1.94, "CCSD(T)": 1.89}, {"member": "e⁻ + OsH4 → OsH3⁻ + H", "note": "The methods disagree on the spin of OsH3⁻: in CCSD(T) the singlet, at the neutral's structure, is 0.06 eV below the relaxed triplet that is given, in electronic energy. The methods disagree on the spin of OsH3⁻: the singlet is lower in r²SCAN-D4 and B2GP-PLYP-D3(BJ), by up to 0.03 eV. The relaxed OsH3⁻ is taken as the triplet in every method.", "ωB97M-V": 1.74, "PBE0-D3(BJ)": 1.82, "r²SCAN-D4": 1.97, "B2GP-PLYP-D3(BJ)": 1.79, "CCSD(T)": 1.8}, {"member": "e⁻ + CH4 → CH3⁻ + H", "ωB97M-V": 4.4, "PBE0-D3(BJ)": 4.4, "r²SCAN-D4": 4.38, "B2GP-PLYP-D3(BJ)": 4.41, "CCSD(T)": 4.38}, {"member": "e⁻ + SiH4 → SiH3⁻ + H", "ωB97M-V": 2.47, "PBE0-D3(BJ)": 2.39, "r²SCAN-D4": 2.44, "B2GP-PLYP-D3(BJ)": 2.57, "CCSD(T)": 2.52}, {"member": "e⁻ + GeH4 → GeH3⁻ + H", "ωB97M-V": 1.92, "PBE0-D3(BJ)": 1.88, "r²SCAN-D4": 1.9, "B2GP-PLYP-D3(BJ)": 2.0, "CCSD(T)": 2.0}, {"member": "e⁻ + PbH4 → PbH3⁻ + H", "ωB97M-V": 0.71, "PBE0-D3(BJ)": 0.61, "r²SCAN-D4": 0.57, "B2GP-PLYP-D3(BJ)": 0.58, "CCSD(T)": 0.62}], "agreement": {"margin": 0.05, "all methods": {"on_each_member's_sign": {"agree": 15, "disagree": 0}, "on_each_pair's_order": {"agree": 95, "disagree": 4, "too_close_to_tell": 6}}, "PBE0-D3(BJ) against ωB97M-V": {"on_each_member's_sign": {"agree": 15, "disagree": 0}, "on_each_pair's_order": {"agree": 99, "disagree": 0, "too_close_to_tell": 6}, "mean_difference": -0.074, "mean_absolute_difference_as_percent_of_the_mean_size": 5.4, "mean_absolute_difference_in_changes_between_members_as_percent_of_their_mean_size": 10.8}, "r²SCAN-D4 against ωB97M-V": {"on_each_member's_sign": {"agree": 15, "disagree": 0}, "on_each_pair's_order": {"agree": 97, "disagree": 4, "too_close_to_tell": 4}, "mean_difference": 0.0127, "mean_absolute_difference_as_percent_of_the_mean_size": 8.4, "mean_absolute_difference_in_changes_between_members_as_percent_of_their_mean_size": 20.5}, "B2GP-PLYP-D3(BJ) against ωB97M-V": {"on_each_member's_sign": {"agree": 15, "disagree": 0}, "on_each_pair's_order": {"agree": 104, "disagree": 0, "too_close_to_tell": 1}, "mean_difference": 0.0313, "mean_absolute_difference_as_percent_of_the_mean_size": 3.5, "mean_absolute_difference_in_changes_between_members_as_percent_of_their_mean_size": 7.5}, "CCSD(T) against ωB97M-V": {"on_each_member's_sign": {"agree": 15, "disagree": 0}, "on_each_pair's_order": {"agree": 102, "disagree": 0, "too_close_to_tell": 3}, "mean_difference": 0.008, "mean_absolute_difference_as_percent_of_the_mean_size": 4.7, "mean_absolute_difference_in_changes_between_members_as_percent_of_their_mean_size": 11.8}}}]}